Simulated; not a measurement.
{"formula": "Cs6K3GaSb4", "space_group": "P6_3/mmc", "property": "electric field gradients and quadrupole couplings", "method": {"name": "r²SCAN+rVV10", "program": "dft", "known_error": "In our tests on 74 crystals, 83 quadrupole couplings of various elements lay typically 10% from the measured ones, and within 25% four times in five, though small ones can be far off."}, "notes": ["The gradients are for atoms at rest. Vzz is the tensor's principal value of largest size. A coupling is the size of eQVzz/h, for the isotope's tabulated quadrupole moment Q (Stone, IAEA, INDC(NDS)-0833, 2021). A site's number counts its element's sites in the structure's order.", "Spin–orbit coupling is left out, which can move the gradients at and beside Sb. In our tests it moved some heavy elements' by next to nothing, and Bi's in Bi₂Se₃ by over half.", "The remaining notes are on the crystal's structure and ground state.", "Without spin–orbit coupling, a narrow gap in r²SCAN+rVV10 of a compound of Sb, Te, Hg or Tl can be too wide as well as too narrow."], "caution": "Some of these results are doubtful; see the notes after them.", "structure": {"cell": {"a": 10.93, "c": 11.45}, "sites": [["Cs", "12k", 0.2098, 0.4196, 0.5406], ["K", "6h", 0.1191, 0.2382, 0.25], ["Ga", "2c", "1/3", "2/3", 0.25], ["Sb", "2a", 0, 0, 0], ["Sb", "6h", 0.4731, 0.9462, 0.25]], "relaxed_in": "r²SCAN+rVV10", "starting_structure": "a measured one from the Crystallography Open Database"}, "values": {"sites": {"Cs": {"Vzz_1e21_V_per_m2": 6.91, "asymmetry": 0.14, "isotope": "133Cs", "quadrupole_coupling_size_MHz": 0.573, "highest_NQR_line_MHz": 0.122}, "K": {"Vzz_1e21_V_per_m2": -1.77, "asymmetry": 0.22, "isotope": "39K", "quadrupole_coupling_size_MHz": 2.58, "highest_NQR_line_MHz": 1.3}, "Ga": {"Vzz_1e21_V_per_m2": 12.4, "asymmetry": 0.0, "isotope": "69Ga", "quadrupole_coupling_size_MHz": 51.4, "highest_NQR_line_MHz": 25.7}, "Sb1": {"Vzz_1e21_V_per_m2": -0.71, "asymmetry": 0.0, "Vzz_axis": "along c", "isotope": "121Sb", "quadrupole_coupling_size_MHz": 9.28, "highest_NQR_line_MHz": 2.79}, "Sb2": {"Vzz_1e21_V_per_m2": 22.0, "asymmetry": 0.81, "Vzz_axis": "at right angles to c (towards a neighbouring Ga)", "isotope": "121Sb", "quadrupole_coupling_size_MHz": 289, "highest_NQR_line_MHz": 78.9}}}, "ground_state": {"method": "r²SCAN+rVV10", "program": "dft", "energy_above_hull_meV_per_atom": 0, "magnetic_order": "none"}, "notes_on_the_results": {"notes": ["By Löwdin's projections, Sb1's p orbital along the axis of Vzz holds 1.53 electrons, and the two across it 1.39 each on average; Sb2's p orbital along the axis of Vzz holds 1.10 electrons, and the two across it 1.42 each on average. These counts move charge from anions to cations, so they compare only between sites with like neighbours, and to about 0.03 electron. In our tests such counts followed large changes of a gradient, but not always those of about 10%.", "Where the asymmetry is near 1, Vzz's sign and axis say little."]}, "run_times": {"this_property": ["r²SCAN+rVV10 single point with electric field gradients (28 atoms, 4×4×4 k-mesh): 28 s on 16 vCPUs (AMD EPYC).", "r²SCAN+rVV10 single point (28 atoms, 4×4×4 k-mesh): 42 s on 16 vCPUs (AMD EPYC).", "Together these used 19 vCPU-minutes."]}}